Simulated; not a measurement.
{"material": "amorphous Sn₇₇Zn₁₃W₁₀ oxide", "nominal_atomic_percent": {"O": 66.33, "Sn": 25.93, "W": 3.37, "Zn": 4.38}, "how_its_cells_were_made": "The learned potential PET-MAD-S 1.6 cooled 6 melts of about 100 atoms (starting temperature 3100 to 3500 K) at 68 to 77 K/ps, with its pressure corrected to DFT's, to 45% of their starting temperature, and then to 300 K in a few ps. VASP, in r²SCAN+rVV10 without spin, then relaxed each glass's atoms and volume at 0 K. Springs kept the hot anions from pairing. So fast a quench leaves more disorder than a real glass has, and the composition may really crystallise or unmix.", "cell": "Number 4 of 6. One cell's values scatter about the glass's.", "atoms_in_the_cell": {"O": 66, "Sn": 26, "W": 3, "Zn": 5}, "structure": {"method": "A learned potential's quench, last relaxed in r²SCAN+rVV10 by our DFT code.", "cubic_cell_side_angstrom": 11.099, "positions_angstrom": {"O": [[7.39, 2.45, 7.61], [0.82, 9.97, 5.01], [9.27, 8.82, 7.3], [0.1, 8.16, 2.69], [11.08, 2.72, 3.82], [3.16, 8.73, 3.4], [7.46, 6.64, 5.91], [1.82, 7.36, 0.89], [2.07, 3.85, 8.8], [3.08, 2.91, 10.99], [5.5, 4.13, 1.67], [3.78, 10.65, 5.58], [5.91, 8.91, 4.96], [10.61, 0.43, 2.65], [2.54, 0.47, 3.09], [5.48, 10.29, 2.87], [3.3, 4.87, 4.82], [0.92, 1.24, 6.8], [8.2, 8.17, 9.64], [8.86, 9.12, 4.29], [2.9, 1.02, 8.59], [3.66, 6.18, 2.21], [10.02, 0.59, 5.18], [10.04, 6.31, 8.87], [1.87, 9.7, 7.64], [3.23, 3.44, 2.84], [8.13, 3.03, 10.33], [0.91, 5.18, 2.98], [1.46, 10.15, 0.85], [1.4, 6.53, 7.71], [4.3, 0.44, 0.9], [7.91, 0.53, 2.29], [0.74, 1.2, 9.93], [9.15, 5.84, 3.33], [5.26, 1.72, 3.05], [7.55, 5.43, 8.74], [9.41, 7.66, 0.92], [0.28, 8.6, 9.76], [9.95, 10.25, 0.13], [4.67, 5.59, 7.06], [10.53, 10.91, 8.27], [1.24, 4.49, 6.12], [7.09, 7.8, 2.22], [6.25, 7.61, 7.99], [3.67, 7.87, 6.53], [10.83, 4.73, 0.11], [7.39, 0.9, 4.78], [5.68, 6.52, 10.88], [0.51, 2.49, 1.05], [5.39, 1.35, 9.2], [8.81, 3.12, 2.32], [6.43, 4.24, 4.48], [5.27, 3.96, 9.32], [8.07, 5.35, 0.5], [7.98, 0.31, 9.3], [6.74, 10.1, 0.38], [4.41, 8.68, 1.16], [10.45, 3.64, 8.84], [6.31, 1.91, 0.54], [5.22, 6.62, 4.2], [4.87, 2.21, 6.01], [2.25, 2.04, 4.98], [3.46, 6.95, 9.49], [9.63, 5.65, 6.43], [1.74, 7.22, 4.97], [8.64, 3.16, 5.2]], "Sn": [[0.89, 3.27, 10.31], [0.11, 8.5, 0.63], [0.1, 0.58, 0.74], [2.53, 9.14, 5.5], [2.75, 5.99, 6.37], [6.74, 2.55, 5.66], [9.11, 1.62, 3.72], [0.76, 0.77, 4.31], [9.09, 7.77, 2.87], [9.52, 9.57, 9.28], [4.72, 4.83, 3.43], [8.37, 7.07, 7.8], [3.76, 2.72, 9.07], [0.03, 5.07, 7.58], [5.48, 5.94, 8.95], [3.78, 6.97, 0.33], [4.19, 2.43, 1.43], [5.34, 8.26, 3.07], [7.34, 3.63, 1.1], [9.17, 4.89, 9.98], [4.0, 1.16, 4.54], [1.64, 3.8, 4.25], [3.19, 10.15, 1.85], [5.58, 7.32, 6.13], [1.77, 6.99, 2.96], [8.37, 5.14, 4.96]], "W": [[1.24, 0.28, 8.17], [6.34, 0.19, 1.53], [7.11, 1.81, 9.25]], "Zn": [[10.61, 4.1, 2.01], [10.05, 9.76, 5.76], [1.87, 8.0, 8.83], [7.29, 10.14, 4.71], [7.45, 7.44, 0.24]]}}, "density": {"method": "The volume that VASP's r²SCAN+rVV10 gave after the learned potential's quench.", "known_error": "It was 4% from the measured density (root mean square) in 45 oxide glasses and dense films.", "g_per_cm3": 6.1}, "thermal_conductivity": {"method": "Calculated by the harmonic theory of Allen and Feldman, in r²SCAN+rVV10 without spin, by our plane-wave PAW DFT code. That relaxed the cell's atoms again at its volume, to 0.003 eV/Å, and found its force constants by perturbation theory, at 500 eV and Γ. They were interpolated to 4×4×4 wavevectors, with the long-ranged forces of the Born charges. A mode's diffusivity sums its couplings to the others by the heat flux, and we gave that sum's delta function a Gaussian's standard deviation of 1.1 meV, which is four spacings of the lower half of the modes. The modes have Bose–Einstein statistics, and the structure is frozen at every temperature. Anharmonicity, the long free paths of sound waves, any electrons' heat and a film's interfaces are left out.", "known_error": "It usually reads low, and it failed its check on films. For about 55 bulk oxide glasses at room temperature, it gave a median 0.8 of the measured value, and 0.65 to 1.1 for eight in ten. About a quarter of those were measured as diffusivities, which we multiplied by our own heat capacities. For 19 oxide and nitride films the median was 0.8 too, but that range was 0.5 to 1.6, and it predicted the changes between one laboratory's films no better than assuming none. In–Zn and In–Ga–Zn oxides read 0.45 to 0.75, and no oxide of Hf or Zr could be checked. Other temperatures are nearly unchecked, and the cold values can be much lower still, as Si₃N₄'s was at 100 K.", "at_300_k_w_per_m_k": 0.677, "along_x_y_and_z_at_300_k_w_per_m_k": [0.748, 0.626, 0.656], "by_temperature_w_per_m_k": {"100 K": 0.381, "150 K": 0.497, "200 K": 0.578, "250 K": 0.635, "300 K": 0.677, "400 K": 0.729, "500 K": 0.759, "600 K": 0.777}}, "dielectric_response": {"method": "Perturbation theory in r²SCAN+rVV10 by our DFT code, on a shifted 2×2×2 mesh, with the ions' part from the harmonic modes at Γ. One soft mode can dominate that part in a cell.", "known_error": "These weren't themselves checked against measurements. In 356 oxide cells both constants were a median 2% above those of a method in VASP, whose static constant erred by about 25% against measured oxides. That one was 1.6 to 1.8 times too high for five of nine films with much La or Zr, and only 0.4 to 0.6 of the four highest measured constants, those of Nb₂O₅, SrTa₂O₆, LaLuO₃ and a bismuth borate.", "electronic_dielectric_constant": 3.96, "static_dielectric_constant": 13.5, "mean_born_charges_e": {"O": -1.98, "Sn": 4.0, "W": 4.97, "Zn": 2.35}}, "run_times": ["r²SCAN+rVV10 relaxation, perturbation theory with a field and Allen–Feldman sums in our DFT code (100 atoms): 939 s on 16 vCPUs (AMD EPYC)."]}